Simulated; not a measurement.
{"material": "amorphous Hf₀.₈La₀.₂O₁.₃₈N₀.₃₅ on 4H-SiC", "family": "amorphous insulators on GaN and silicon carbide", "design": {"channel": "4H-SiC", "host": "Hf", "guest": "La", "share": 0.2, "nitrogen": 0.2}, "what": "one cell of amorphous Hf₀.₈La₀.₂O₁.₃₈N₀.₃₅", "formula": "Hf29La7N13O49", "method": "Quenched from the melt with the learned potential PET-MAD, which also gave the vibrations, and relaxed with its cell in r²SCAN (our DFT code). The gap with vibrations is from one snapshot, so its difference from the gap at rest is noisy. A gap is at Γ. It passes over one filled level for every 20 anions, and up to as many empty ones that are spread over fewer than ten atoms. The optical permittivity is from r²SCAN in VASP.", "check_against_measurements": {"summary": "Barriers for holes were compared with 18 photoemission values from three groups, mostly of simple oxides on GaN. A change of insulator within one group's values was 0.63 eV off, against 1.03 eV for predicting no change, but among the metal oxides alone it was hardly better than predicting no change. Barriers for electrons failed the same check (1.6 eV off, no better than no change), and oxynitrides, the interface's own dipole and the other properties are unchecked.", "properties": {"barrier for holes": {"bar": "missed, with an error in a change of 0.63 eV, where 0.5 was allowed and predicting no change gives 1.03", "least_change_taken_as_resolved": "0.65 eV"}}, "failed": {"barrier for electrons": "an error in a change of 1.63 eV, against a bar of 0.50 and 1.60 for predicting no change"}}, "known_limit": "Against 12 measured cases on GaN and SiC, ten of this method's conduction edges were within about 0.8 eV, as often high as low. MgO's was about 3 eV too low, and that of an oxide of Al and Ti 1.5 eV too high. So a change in the barrier for electrons between insulators was no better than predicting none.", "caveats": ["By our own rule, a cell is partly crystallised if its cations' strongest Bragg peak is over half a perfect crystal's. Glassy ones have 0.15 to 0.4 of it, and some lie between.", "The hybrid's gaps of these glasses can miss those of real films by about 2 eV either way. Silica's is 9.9 eV against a measured 8.9 (Afanas'ev and Stesmans, 2000), and MgO's barriers on GaN are 2.3 eV for holes and 0.1 for electrons, against a measured 1.2 and 2.8 (Supardan and colleagues, 2019)."], "quench_ps": 13.8, "partly_crystallised": false, "density_g_cm3": 8.433, "optical_permittivity_zz": 4.586, "gap_ev": {"r2scan": 3.422, "hse06": 4.271, "dielectric_dependent_pbe0": 4.754, "dielectric_dependent_pbe0_with_vibrations": 4.494}, "cations": {"Hf": {"anions_around": 5.931, "median_bond_angstrom": 2.115}, "La": {"anions_around": 7.429, "median_bond_angstrom": 2.579}}, "largest_force_left_ev_angstrom": 0.05, "structure_from_learned_potential": {"lattice_angstrom": [[11.183, 0.0, 0.0], [0.0, 11.183, 0.0], [0.0, 0.0, 11.183]], "sites_fractional": [["O", 0.8442, 0.3439, 0.0655], ["Hf", 0.9524, 0.1078, 0.3406], ["Hf", 0.0327, 0.9538, 0.8458], ["N", 0.5005, 0.3589, 0.7098], ["Hf", 0.8476, 0.8908, 0.5987], ["Hf", 0.6978, 0.0289, 0.8352], ["O", 0.6406, 0.2838, 0.4532], ["O", 0.419, 0.4824, 0.2066], ["La", 0.2585, 0.3399, 0.1401], ["O", 0.0674, 0.432, 0.0721], ["O", 0.5201, 0.5713, 0.8885], ["O", 0.1261, 0.1596, 0.4443], ["N", 0.784, 0.5619, 0.8706], ["N", 0.0376, 0.7431, 0.0829], ["La", 0.695, 0.2, 0.0981], ["Hf", 0.4693, 0.2974, 0.8725], ["O", 0.9482, 0.7604, 0.5254], ["O", 0.4851, 0.1169, 0.5347], ["O", 0.0231, 0.8955, 0.6727], ["Hf", 0.5845, 0.8522, 0.0441], ["O", 0.3173, 0.7266, 0.3166], ["Hf", 0.3646, 0.0198, 0.8526], ["N", 0.4691, 0.4967, 0.4481], ["O", 0.0708, 0.697, 0.3281], ["O", 0.1973, 0.9845, 0.9341], ["O", 0.5023, 0.827, 0.5046], ["O", 0.3526, 0.0184, 0.3701], ["O", 0.443, 0.9813, 0.0074], ["O", 0.5309, 0.1239, 0.8137], ["Hf", 0.7847, 0.4083, 0.4831], ["N", 0.3704, 0.8798, 0.7357], ["Hf", 0.6306, 0.7063, 0.5262], ["O", 0.307, 0.2007, 0.8656], ["Hf", 0.9111, 0.8513, 0.1389], ["N", 0.6052, 0.8286, 0.8545], ["O", 0.9731, 0.9891, 0.0155], ["O", 0.5254, 0.1676, 0.2245], ["Hf", 0.0873, 0.5879, 0.1729], ["Hf", 0.1228, 0.0391, 0.1155], ["O", 0.845, 0.9112, 0.8021], ["La", 0.0992, 0.3918, 0.4828], ["Hf", 0.1965, 0.2352, 0.7291], ["Hf", 0.9584, 0.3564, 0.1934], ["O", 0.3234, 0.6159, 0.7237], ["Hf", 0.5225, 0.3639, 0.3234], ["La", 0.1438, 0.7137, 0.6453], ["O", 0.7061, 0.061, 0.647], ["Hf", 0.3856, 0.4823, 0.6106], ["O", 0.7336, 0.8498, 0.4613], ["O", 0.8229, 0.7468, 0.2532], ["Hf", 0.3183, 0.1852, 0.475], ["La", 0.7439, 0.5637, 0.1053], ["O", 0.3838, 0.7465, 0.9605], ["N", 0.2453, 0.9027, 0.1559], ["O", 0.6608, 0.3986, 0.2186], ["N", 0.2026, 0.877, 0.5078], ["Hf", 0.182, 0.8414, 0.3244], ["Hf", 0.3703, 0.9362, 0.5619], ["O", 0.2355, 0.558, 0.5164], ["Hf", 0.4561, 0.7242, 0.7923], ["N", 0.2811, 0.326, 0.5916], ["O", 0.9345, 0.5113, 0.5012], ["La", 0.6246, 0.0128, 0.3816], ["O", 0.7265, 0.579, 0.4351], ["Hf", 0.7645, 0.7441, 0.8469], ["O", 0.5666, 0.6746, 0.1067], ["Hf", 0.1048, 0.0231, 0.5732], ["Hf", 0.899, 0.6611, 0.3902], ["O", 0.2735, 0.1393, 0.1243], ["Hf", 0.206, 0.7862, 0.0112], ["Hf", 0.6123, 0.2226, 0.6271], ["Hf", 0.6438, 0.4832, 0.7814], ["O", 0.7479, 0.7448, 0.661], ["O", 0.0436, 0.1956, 0.1939], ["N", 0.1675, 0.4638, 0.2922], ["O", 0.6312, 0.3527, 0.9221], ["Hf", 0.4249, 0.5793, 0.0439], ["O", 0.5562, 0.611, 0.6658], ["N", 0.748, 0.3666, 0.6563], ["Hf", 0.398, 0.0249, 0.1907], ["N", 0.2673, 0.0839, 0.6355], ["N", 0.0277, 0.9583, 0.2602], ["O", 0.7725, 0.786, 0.0267], ["O", 0.9064, 0.3023, 0.3749], ["Hf", 0.3194, 0.5588, 0.3511], ["O", 0.0603, 0.1068, 0.7484], ["O", 0.0632, 0.3542, 0.7274], ["O", 0.3543, 0.2895, 0.3366], ["O", 0.2462, 0.6159, 0.0818], ["O", 0.7909, 0.0917, 0.2696], ["O", 0.1129, 0.7882, 0.8513], ["O", 0.6818, 0.0061, 0.0156], ["La", 0.8934, 0.3458, 0.8442], ["O", 0.7936, 0.1677, 0.875], ["O", 0.5445, 0.9164, 0.214], ["O", 0.9245, 0.034, 0.5039], ["O", 0.9164, 0.5286, 0.2399], ["O", 0.3801, 0.4087, 0.9822]]}, "structure_after_r2scan": {"lattice_angstrom": [[11.365, 0.139, 0.023], [0.139, 11.081, -0.13], [0.023, -0.13, 11.128]], "sites_fractional": [["O", 0.8418, 0.347, 0.0615], ["Hf", 0.947, 0.1079, 0.3414], ["Hf", 0.0298, 0.9596, 0.8489], ["N", 0.501, 0.3554, 0.7106], ["Hf", 0.8551, 0.8906, 0.6018], ["Hf", 0.6909, 0.0228, 0.8288], ["O", 0.6374, 0.2584, 0.4448], ["O", 0.4298, 0.4777, 0.2049], ["La", 0.2636, 0.3401, 0.1335], ["O", 0.0716, 0.4274, 0.0728], ["O", 0.5185, 0.5698, 0.8883], ["O", 0.1257, 0.1665, 0.4496], ["N", 0.7804, 0.5562, 0.8671], ["N", 0.0467, 0.7503, 0.0925], ["La", 0.703, 0.192, 0.0927], ["Hf", 0.4723, 0.2938, 0.8732], ["O", 0.9548, 0.7503, 0.5398], ["O", 0.4777, 0.1143, 0.541], ["O", 0.0272, 0.9048, 0.6738], ["Hf", 0.5834, 0.8528, 0.043], ["O", 0.3099, 0.7169, 0.3124], ["Hf", 0.3579, 0.022, 0.8548], ["N", 0.4683, 0.482, 0.4524], ["O", 0.0651, 0.6975, 0.3347], ["O", 0.1935, 0.9855, 0.937], ["O", 0.5132, 0.8409, 0.5001], ["O", 0.3572, 0.0232, 0.3702], ["O", 0.4394, 0.978, 0.0076], ["O", 0.525, 0.1159, 0.8222], ["Hf", 0.7706, 0.4074, 0.453], ["N", 0.3719, 0.88, 0.7343], ["Hf", 0.6351, 0.7129, 0.5305], ["O", 0.3041, 0.2076, 0.8735], ["Hf", 0.9117, 0.8562, 0.1419], ["N", 0.6077, 0.8246, 0.8542], ["O", 0.9691, 0.9927, 0.0195], ["O", 0.5232, 0.1913, 0.2029], ["Hf", 0.0899, 0.5873, 0.1762], ["Hf", 0.1215, 0.0381, 0.1179], ["O", 0.8472, 0.9088, 0.8023], ["La", 0.0929, 0.3991, 0.4862], ["Hf", 0.1949, 0.2425, 0.7363], ["Hf", 0.9574, 0.3559, 0.1863], ["O", 0.3255, 0.6175, 0.7279], ["Hf", 0.5243, 0.3542, 0.3163], ["La", 0.1552, 0.723, 0.6473], ["O", 0.7035, 0.0534, 0.6415], ["Hf", 0.3844, 0.4776, 0.6141], ["O", 0.7492, 0.8428, 0.4582], ["O", 0.8255, 0.7463, 0.2476], ["Hf", 0.3162, 0.1895, 0.4758], ["La", 0.7468, 0.5708, 0.1098], ["O", 0.3847, 0.747, 0.9637], ["N", 0.2487, 0.9028, 0.1592], ["O", 0.6879, 0.4056, 0.2686], ["N", 0.206, 0.8852, 0.5055], ["Hf", 0.1771, 0.8384, 0.3238], ["Hf", 0.3731, 0.9433, 0.5626], ["O", 0.2367, 0.5593, 0.5187], ["Hf", 0.4571, 0.7236, 0.7944], ["N", 0.2759, 0.3296, 0.5979], ["O", 0.9181, 0.5058, 0.486], ["La", 0.6266, 0.0071, 0.3871], ["O", 0.7218, 0.5905, 0.4293], ["Hf", 0.7681, 0.74, 0.8461], ["O", 0.568, 0.6756, 0.1065], ["Hf", 0.105, 0.0304, 0.5746], ["Hf", 0.8941, 0.6666, 0.3946], ["O", 0.2678, 0.1384, 0.1294], ["Hf", 0.2068, 0.7831, 0.0109], ["Hf", 0.6164, 0.2235, 0.6198], ["Hf", 0.6406, 0.4808, 0.7774], ["O", 0.7501, 0.7494, 0.6614], ["O", 0.039, 0.1924, 0.1929], ["N", 0.173, 0.465, 0.2919], ["O", 0.6291, 0.3507, 0.9234], ["Hf", 0.4258, 0.5801, 0.0445], ["O", 0.559, 0.6146, 0.6657], ["N", 0.7396, 0.365, 0.6413], ["Hf", 0.3917, 0.0227, 0.1907], ["N", 0.2631, 0.0872, 0.6441], ["N", 0.0303, 0.9575, 0.2619], ["O", 0.7757, 0.7831, 0.026], ["O", 0.9034, 0.2985, 0.3655], ["Hf", 0.322, 0.5499, 0.3544], ["O", 0.0573, 0.1175, 0.7609], ["O", 0.0569, 0.3592, 0.7195], ["O", 0.3523, 0.2896, 0.3397], ["O", 0.2458, 0.6112, 0.0767], ["O", 0.7939, 0.0752, 0.2653], ["O", 0.1117, 0.7899, 0.8529], ["O", 0.6798, 0.0035, 0.0115], ["La", 0.8857, 0.3386, 0.8284], ["O", 0.786, 0.1613, 0.8697], ["O", 0.5474, 0.9255, 0.2136], ["O", 0.9266, 0.034, 0.5044], ["O", 0.9219, 0.5313, 0.2371], ["O", 0.3818, 0.4117, 0.9796]]}, "run_times": ["r²SCAN and HSE06 on the channel's crystal in our DFT code (8 atoms): 8 s on 16 vCPUs (Intel Xeon).", "melt, quench and vibrations of the glass with PET-MAD, 6 runs (98 atoms): 1,783 to 2,175 s each on 4 vCPUs (AMD EPYC).", "r²SCAN relaxation of the glass in our DFT code, 6 runs (98 atoms): 280 to 659 s each on 16 vCPUs (AMD EPYC, Intel Xeon).", "levels of the glass in our DFT code, once with HSE06 and twice with dielectric-dependent PBE0, 6 runs (98 atoms): 668 to 1,405 s each on 16 vCPUs (AMD EPYC, Intel Xeon).", "melt and quench of the insulator on the channel with PET-MAD, 10 runs (274 atoms): 1,277 to 2,899 s each on 16 vCPUs (AMD EPYC).", "r²SCAN relaxation of the stack in our DFT code, 10 runs (370 atoms): 274 to 670 s each on 16 vCPUs (AMD EPYC, Intel Xeon)."]}